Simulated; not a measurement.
{"formula": "Sc7CBr12", "space_group": "R3", "property": "electric field gradients and quadrupole couplings", "method": {"name": "r²SCAN+rVV10", "program": "dft", "known_error": "In our tests on 74 crystals, none a known magnet or with a U, 83 quadrupole couplings lay typically 10% from the measured ones, but small ones can be far off, and in four salts with nearly degenerate d orbitals Fe's Mössbauer splittings were mostly 1.6 to 3 times too large."}, "notes": ["The gradients are for atoms at rest. Vzz is the tensor's principal value of largest size. A coupling is the size of eQVzz/h, for the isotope's tabulated quadrupole moment Q (Stone, IAEA, INDC(NDS)-0833, 2021). A site's number counts its element's sites in the structure's order.", "The remaining notes are on the crystal's structure and ground state.", "r²SCAN+rVV10 can choose the wrong magnetic order, or give one to a crystal that really has none."], "caution": "Some of these results are doubtful; see the notes after them.", "values": {"sites": {"Sc1": {"Vzz_1e21_V_per_m2": -1.84, "asymmetry": 0.07, "isotope": "45Sc", "quadrupole_coupling_size_MHz": 9.77, "highest_NQR_line_MHz": 2.09}, "Sc2": {"Vzz_1e21_V_per_m2": -2.3, "asymmetry": 0.76, "isotope": "45Sc", "quadrupole_coupling_size_MHz": 12.2, "highest_NQR_line_MHz": 2.46}, "Sc3": {"Vzz_1e21_V_per_m2": -2.7, "asymmetry": 0.76, "isotope": "45Sc", "quadrupole_coupling_size_MHz": 14.4, "highest_NQR_line_MHz": 2.89}, "C": {"Vzz_1e21_V_per_m2": -0.043, "asymmetry": 0.14}, "Br1": {"Vzz_1e21_V_per_m2": -15.6, "asymmetry": 0.91, "isotope": "79Br", "quadrupole_coupling_size_MHz": 117, "highest_NQR_line_MHz": 65.8}, "Br2": {"Vzz_1e21_V_per_m2": 4.5, "asymmetry": 0.7, "Vzz_axis": "along c", "isotope": "79Br", "quadrupole_coupling_size_MHz": 33.6, "highest_NQR_line_MHz": 18.1}, "Br3": {"Vzz_1e21_V_per_m2": -15.4, "asymmetry": 0.91, "isotope": "79Br", "quadrupole_coupling_size_MHz": 115, "highest_NQR_line_MHz": 64.7}, "Br4": {"Vzz_1e21_V_per_m2": 3.19, "asymmetry": 0.95, "isotope": "79Br", "quadrupole_coupling_size_MHz": 23.8, "highest_NQR_line_MHz": 13.6}}}, "structure": {"cell": {"a": 13.612, "c": 9.176}, "sites": [["Sc", "3a", 0, 0, 0], ["Sc", "9b", 0.0425, 0.8914, 0.3304], ["Sc", "9b", 0.1562, 0.0442, 0.6136], ["C", "3a", 0, 0, 0.4794], ["Br", "9b", 0.0239, 0.4384, 0.1393], ["Br", "9b", 0.0506, 0.8741, 0.8114], ["Br", "9b", 0.102, 0.7444, 0.1444], ["Br", "9b", 0.1892, 0.0542, 0.1426]], "relaxed_in": "r²SCAN+rVV10", "starting_structure": "a calculated one from the Materials Project"}, "ground_state": {"method": "r²SCAN+rVV10", "program": "dft", "energy_above_hull_meV_per_atom": 0, "magnetic_order": "antiferromagnetic", "kind_of_order_is_decided_in_this_method": false}, "notes_on_the_results": {"notes": ["By Löwdin's projections, Br1's p orbital along the axis of Vzz holds 1.90 electrons, and the two across it 1.78 each on average; Br2's p orbital along the axis of Vzz holds 1.77 electrons, and the two across it 1.81 each on average; Br3's p orbital along the axis of Vzz holds 1.90 electrons, and the two across it 1.78 each on average. These counts move charge from anions to cations, so they compare only between sites with like neighbours, and to about 0.03 electron. In our tests an imbalance of under 0.2 electron followed the gradient poorly.", "The gradients are those of the magnetic state, whose order, uneven filling of the orbitals or slight distortion can give a site a gradient or an asymmetry that the structure's symmetry forbids. Where it makes a site's atoms differ, the largest is given. Vzz runs from −15.6 to −14.9 at Br1, from +4.17 to +4.50 at Br2, from −15.4 to −14.8 at Br3, from ±3.08 to 3.19 at Br4, from −1.84 to −1.70 at Sc1, from −2.30 to −2.03 at Sc2, from −2.70 to −2.59 at Sc3 and from −0.04 to +0.04 at C. An NQR line leaves out the hyperfine field of that order, which would split it.", "Where the asymmetry is near 1, Vzz's sign and axis say little.", "The remaining notes are on the crystal's structure and ground state.", "The magnetic order is undecided, since the lowest states are too close to rank with confidence.", "In its magnetic order, a distortion shifts atoms by up to 0.02 Å, which is averaged out in the structure that is given.", "In r²SCAN+rVV10, a gap as narrow as this crystal's is often half the real one, or less."]}, "run_times": {"this_property": ["r²SCAN+rVV10 single point with electric field gradients (80 atoms, 64 k-points, spin-polarised): 38 min on 32 vCPUs (AMD EPYC).", "r²SCAN+rVV10 single point (80 atoms, 64 k-points, spin-polarised): 49 min on 32 vCPUs (AMD EPYC).", "Together these used 46 vCPU-hours."]}}